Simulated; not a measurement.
{"formula": "Ag2ZnGeS4", "space_group": "I-4", "property": "lattice thermal conductivity", "of": {"temperature_K": 600}, "method": {"name": "the phonons' Boltzmann equation with three-phonon, four-phonon and isotope scattering, and wave-like tunnelling between branches, on forces from r²SCAN", "program": "The DFT code, phono3py 4.13 and FourPhonon 1.3, with our own scripts for the force constants", "known_error": "In our tests near 300 K, some in PBEsol, crystals that were too anharmonic for this method or had imaginary modes came out at 0.3 to 4 times the measured value."}, "notes": ["The crystal is taken as perfectly ordered, and any mixing of its elements on one kind of site, as in a solid solution, would usually lower the conductivity, and greatly if their masses differ widely.", "An element's sites are numbered in the order in which the structure lists them.", "Wavevectors q are in the reciprocal axes of the conventional cell.", "The remaining notes are on the crystal's structure and ground state.", "r²SCAN puts Cu's and Ag's filled d levels too high, so such a compound's gap is typically 0.6 to 1.1 eV too narrow, and can close."], "caution": "Some of these results are doubtful; see the notes after them.", "values": {"conductivity_W_per_m_K": null}, "structure": {"cell": {"a": 5.743, "c": 10.414}, "sites": [["Ag", "2a", 0, 0, 0], ["Ag", "2c", 0, 0.5, 0.25], ["Zn", "2b", 0, 0, 0.5], ["Ge", "2d", 0, 0.5, 0.75], ["S", "8g", 0.2101, 0.2598, 0.6275]], "relaxed_in": "r²SCAN", "starting_structure": "a calculated one from the Materials Project"}, "ground_state": {"method": "r²SCAN", "program": "dft", "energy_above_hull_meV_per_atom": 0, "magnetic_order": "none"}, "notes_on_the_results": {"notes": ["The conductivity isn't settled, since in displacements as large as thermal motion's at 600 K the cubic forces are 30.8% of the harmonic ones, and we trust force constants of the lattice at rest only up to 30%. The fitted force constants give no imaginary phonon.", "Its phonons' widths are on average 10.3% of their frequencies, where we trust this perturbation theory only up to 8%. Without four-phonon scattering, whose calculated rates are unsure once they are so high, the mean width would be 6.3%. The solution itself came to 0.43 W/(m K), as a mean over directions. That and the figures below may be far off, and count as no values. In our tests, crystals that were too anharmonic mostly came out at 0.4 to 0.9 times their measured conductivities, but CuI at 4 times. The force constants were fitted to the forces in 178 randomly displaced supercells, with Born charges found by perturbation theory with r²SCAN.", "By direction, the solution came to 0.45 W/(m K) in the plane of a and b, and 0.40 along c.", "The heat capacity is 1.88 MJ/(m³ K). In displacements as large as classical thermal motion's, the cubic forces are 31% of the harmonic ones. The strongest bonds set that figure, which says little of a loosely held atom. Over all the modes, most of which carry little heat, the phonons' widths are on average 10.3% of their frequencies, and would be 6.3% without four-phonon scattering. Four-phonon collisions make 46% of the scattering of those that carry the heat.", "Half of the heat is carried by phonons below 35 cm⁻¹, and nine tenths below 115, in a spectrum that reaches 397 and whose widest gap runs from 310 to 356. Half is carried by free paths of over 2.5 nm, in modes that hold 1.1% of the heat capacity. Half is carried by phonons that are faster than 1.5 km/s, and half by those that live longer than 1.8 ps. These medians follow whichever modes still carry the heat, so more scattering can raise them.", "By frequency, in steps of 25 cm⁻¹ from zero, the shares of the heat are 32, 37, 11, 4, 8, 2, 1, 0 and 1%, with 4% above 225. By branch, counted from the lowest at each wavevector, the first 6 carry 23, 22, 13, 5, 11 and 4%, and the other 18 together 21%.", "These are the 8 modes with the largest shares of the heat on this mesh of 1,210 wavevectors, each with its number of equivalent wavevectors, its frequency, speed and lifetime, and their joint share: branch 2 at q = (1/11, 0, 0), ×4, 12 cm⁻¹, 2.2 km/s, 19 ps, 5.5%; branch 1 at q = (1/11, 0, 1/5), ×8, 13 cm⁻¹, 1.5 km/s, 15 ps, 4.0%; branch 3 at q = (1/11, 0, 0), ×4, 23 cm⁻¹, 4.2 km/s, 3.8 ps, 3.8%; branch 3 at q = (0, 0, 1/5), ×2, 25 cm⁻¹, 3.6 km/s, 7.5 ps, 3.7%; branch 1 at q = (1/11, 0, 0), ×4, 10 cm⁻¹, 1.9 km/s, 11 ps, 2.4%; branch 1 at q = (1/11, 1/11, 1/5), ×8, 16 cm⁻¹, 1.7 km/s, 6.7 ps, 1.9%; branch 2 at q = (1/11, 0, 1/5), ×8, 19 cm⁻¹, 2.0 km/s, 4.0 ps, 1.9%; branch 1 at q = (1/11, 1/11, 0), ×4, 12 cm⁻¹, 1.6 km/s, 14 ps, 1.8%. The modes nearest Γ also stand for the longer waves that the mesh misses, so their shares, and those of the lowest frequencies, depend on the mesh. The four-phonon rates are sampled at random, so the lifetime and share of a mode that is scattered mostly that way can be far off.", "It would be 67% higher without four-phonon scattering, the same with one isotope of each element, and 1% lower by relaxation times, which treat every collision as resisting the flow. Tunnelling between modes gives 46% of it, or 0.20 W/(m K), which is left out of the shares of the heat above. Our own correction for the longest sound waves, which phono3py's mesh samples poorly, gives 7% of the conductivity. In grains of 100 nm, whose walls scatter every phonon, it is 0.41 W/(m K), or 95% as much. Of the heat in those grains, tunnelling aside, half is carried below 38 cm⁻¹ and nine tenths below 117, and the lowest three branches carry 55%. With the bulk crystal's tunnelling, the conductivity within such a grain is 0.43 W/(m K) along a, 0.43 along b and 0.38 along c. Tunnelling isn't calculated again for the mean values without four-phonon scattering, with one isotope of each element and in grains, but is held at 0.20 W/(m K).", "By the fitted force constants, the lowest optical mode at Γ is 31 cm⁻¹, moving the atoms mostly perpendicular to c, with 80% of its kinetic energy on Ag (44% on Ag2 and 36% on Ag1) and 14% on S; and the lowest mode of the waves that double the cell, at q = (1/2, 0, 1/2), is 32 cm⁻¹, with 67% of its kinetic energy on Ag (36% on Ag1 and 32% on Ag2) and 17% on S. Under 40 cm⁻¹ the fit can be off by tens of cm⁻¹, and can hide a weak instability.", "At 600 K its phonons are strongly damped. Heat then also shifts their frequencies, which is left out, and can change the value by a third or more.", "A separate calculation of its harmonic spectrum, by frozen waves, found no imaginary mode at its own wavevectors."]}, "run_times": {"this_property": ["Drawing of randomly displaced supercells: 1 s on 4 vCPUs (AMD EPYC).", "r²SCAN single point, 74 runs: from 8 s (40 atoms, 9 k-points) to 16 s (40 atoms, 16 k-points) on 16 vCPUs, summing to 14 min.", "r²SCAN single point, 108 runs: from 15 s (24 atoms, 12 k-points) to 36 s (32 atoms, 12 k-points) on 4 vCPUs (AMD EPYC), summing to 42 min.", "r²SCAN DFPT permittivity and Born charges with their ground state (8 atoms, 128 k-points, further k-points of its own for the field's response): 32 s on 16 vCPUs (AMD EPYC).", "phono3py and FourPhonon, phonon Boltzmann transport with three-phonon scattering and randomly sampled four-phonon processes, after a fit of force constants to given forces (8 atoms, 1,210 three-phonon q-points): 2.5 min on 16 vCPUs (AMD EPYC).", "Together these used 7.4 vCPU-hours."]}}